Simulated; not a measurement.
{"material": "amorphous SiO₂/largely crystalline HfO₂ with an oxide layer of 75% B and 25% Lu", "family": "dipole layers between amorphous silica and largely crystalline hafnia", "design": {"dopant": "Lu", "codopant": "B", "share": 75}, "added_cations_1e14_per_cm2": {"B": 5.44, "Lu": 1.81}, "method": "Learned potentials made this structure. NEP89 quenched the two films, and PET-MAD relaxed them, and then, with every mass set to 25 u, melted the middle of the stack at 5000 K, held it at 3200 K for 4.5 ps, cooled it to 1400 K in 9 ps and then to 100 K, and relaxed it. r²SCAN at 500 eV (PAW, Γ point, dipole correction) then relaxed it for up to 12 steps, towards 0.12 eV/Å. Atoms tagged 0 stayed where the potentials put them, and those tagged 2 moved as one body. The undoped stacks' and crystalline oxides' values were calculated beforehand in the DFT code, with the same PAW files. A threshold shift is the vacuum step of a blank, which is the same stack with a layer of HfO₂, less this stack's.", "check_against_measurements": "This method missed its check: for six elements, differences between mean shifts were 0.32 V off, where 0.25 was allowed and predicting no change gives 0.44. That supports a large change's direction, and not its size. The other quantities are unchecked. No measured shift was compared for B. No measured shift was compared for Lu.", "limits": "There is no silicon channel, gate metal or fixed charge, and the layer was put at the interface by hand. The potentials have no explicit long-range electrostatics. PET-MAD's energies favour large dipoles more than r²SCAN's do, so it probably exaggerates differences between layers. The slab's free faces can set its gap. The melt's height is fixed by an assumed volume for each oxide, which the added thickness mostly repeats.", "note": "This is one small glass. Its step scatters from glass to glass by 0.6 to 1.2 V, depending on the layer, so only the mean of many is a prediction. A state's shares are as the DFT code divides it among the atoms, and another division would give other shares.", "zero_of_the_shifts": "The blank only adds HfO₂ to HfO₂, which should shift nothing, yet its vacuum step lies 0.26 ± 0.05 V from that of the stack with no layer, for an unknown cause. So the zero of these shifts is unsure by about that much, and those from the blank were mostly more negative than the measured ones. This layer's mean shift is negative from the blank and positive from the stack with no layer, so the calculation doesn't show which way it moves a threshold.", "threshold_shift_of_all_cells_V": {"mean": -0.133, "standard_error": 0.079, "cells": 128, "mean_from_the_stack_with_no_layer": 0.132}, "r2SCAN": {"vacuum_step_hafnia_less_silica_eV": 0.798, "slab_gap_eV": 2.645, "highest_filled_state_shares": {"O": 0.95, "Si": 0.0, "Hf": 0.05, "B": 0.0, "Lu": 0.0}, "lowest_empty_state_shares": {"O": 0.55, "Si": 0.44, "Hf": 0.0, "B": 0.0, "Lu": 0.01}, "threshold_shift_V": -2.391, "largest_force_left_eV_per_angstrom": 0.087, "dopants": {"B": {"effective_coordination_number": 2.95, "oxygen_bond_angstrom": 1.375, "share_of_its_oxygens_on_Si": 0.11, "share_of_its_oxygens_on_Hf": 0.83}, "Lu": {"effective_coordination_number": 5.07, "oxygen_bond_angstrom": 2.225, "share_of_its_oxygens_on_Si": 0.2, "share_of_its_oxygens_on_Hf": 0.6}}, "Si_O_Si_bridges": 43, "oxygens_on_one_Si": 10, "O_O_bonds": 0}, "structure_from_the_learned_potentials": {"cell_angstrom": [10.5, 10.5, 29.0], "elements": "O O O Si O O Si O O Si Si Si O O Si Si O Si O Si O Si Si Si O O Si O Si O O O Si Si O O Si O O Si O O Si O O O O O O O O O O Si O Si Si O O Si O O O O O O O O Si O O O O O O O Hf Hf Hf Hf Hf Hf O Hf O Hf O O O O Hf O Hf O O O Hf O O Hf O O O O O O Hf Hf O O O O Hf Hf O O O O O O O O O O Hf O O O O O Hf Hf Hf Hf O Hf O Hf O O O O O Hf O B O O O B Lu Lu B O O B B O B O O O O O", "tags": "10010000100000111011110111110010001010000100001011110011000110000111010121122221211111121222112222112211111121212121211121222121221122221212122111111111111111111111", "positions_angstrom": [[3.352, 5.007, 19.958], [1.394, 6.51, 7.55], [8.62, 4.161, 5.292], [0.652, 6.621, 11.085], [8.257, 10.079, 8.832], [5.277, 7.773, 5.764], [3.845, 8.242, 6.332], [9.301, 0.424, 6.731], [5.016, 8.368, 10.275], [4.896, 7.31, 9.043], [1.675, 0.043, 8.918], [8.517, 4.153, 8.42], [9.757, 8.275, 7.464], [2.667, 0.768, 7.881], [8.831, 0.113, 10.201], [7.109, 2.523, 11.14], [3.351, 1.794, 12.72], [6.628, 7.547, 6.618], [4.343, 5.919, 9.668], [0.946, 9.642, 11.631], [4.123, 2.096, 10.1], [7.301, 7.197, 13.001], [4.367, 3.67, 6.335], [4.685, 8.272, 11.891], [0.946, 10.407, 13.038], [10.019, 5.657, 11.763], [8.539, 5.165, 11.293], [8.138, 3.501, 17.6], [2.022, 5.938, 6.167], [6.277, 7.185, 8.185], [9.938, 9.794, 10.901], [3.202, 4.806, 6.201], [3.911, 0.792, 6.87], [8.727, 9.536, 7.382], [6.563, 2.71, 9.611], [3.847, 7.892, 7.936], [0.058, 5.738, 18.909], [3.892, 2.138, 5.912], [4.679, 3.568, 7.924], [0.535, 7.675, 8.27], [0.061, 2.708, 6.461], [8.106, 3.642, 11.74], [7.195, 4.681, 5.963], [7.486, 8.92, 6.55], [1.434, 8.998, 8.514], [0.747, 5.16, 5.45], [8.489, 8.153, 13.375], [3.81, 9.864, 6.089], [0.022, 7.068, 9.662], [7.957, 1.091, 11.047], [6.126, 8.362, 12.679], [6.796, 3.302, 15.654], [7.202, 4.192, 7.501], [10.064, 4.243, 6.112], [7.465, 6.294, 11.654], [3.59, 5.63, 11.097], [5.148, 2.332, 8.853], [7.341, 6.294, 5.901], [0.371, 0.977, 8.717], [4.239, 2.579, 11.678], [1.887, 10.418, 10.529], [2.702, 7.331, 5.578], [9.688, 4.899, 7.563], [8.979, 2.593, 8.537], [5.714, 4.137, 5.485], [1.983, 5.723, 10.913], [3.992, 4.189, 11.671], [8.42, 5.038, 9.705], [9.943, 1.676, 7.585], [4.077, 6.778, 12.128], [5.21, 1.019, 7.866], [3.802, 9.44, 12.486], [9.944, 0.854, 23.708], [6.44, 6.844, 19.471], [9.75, 9.721, 20.082], [1.194, 3.247, 21.692], [2.947, 4.665, 22.173], [1.194, 2.002, 23.28], [8.2, 7.247, 23.283], [3.672, 0.278, 14.031], [6.446, 4.666, 22.172], [1.647, 0.195, 16.61], [3.022, 9.485, 19.839], [7.963, 7.972, 19.694], [9.642, 4.82, 20.0], [0.991, 8.794, 19.412], [2.837, 2.094, 19.93], [8.206, 8.496, 21.7], [1.834, 4.77, 15.393], [1.196, 5.775, 21.892], [9.947, 9.911, 22.186], [1.198, 8.496, 21.7], [3.17, 7.833, 16.575], [9.863, 7.259, 19.374], [9.95, 8.543, 23.662], [2.946, 8.545, 23.656], [8.195, 2.0, 23.278], [2.944, 3.297, 23.648], [4.916, 3.321, 18.07], [5.743, 5.054, 15.313], [9.945, 3.296, 23.653], [4.695, 0.526, 21.889], [6.835, 9.688, 20.082], [8.246, 9.123, 17.986], [6.839, 1.832, 19.709], [3.286, 1.164, 15.912], [4.77, 2.296, 19.752], [0.392, 4.055, 16.525], [4.697, 5.779, 21.885], [1.004, 4.214, 18.567], [6.443, 3.296, 23.644], [0.264, 0.183, 15.273], [2.944, 9.913, 22.182], [8.146, 0.406, 19.201], [2.95, 6.102, 23.701], [7.196, 9.099, 15.839], [8.198, 0.523, 21.893], [9.525, 1.937, 19.546], [1.534, 6.524, 19.336], [2.842, 9.27, 15.25], [2.945, 0.856, 23.704], [6.354, 4.318, 20.08], [1.193, 0.524, 21.895], [4.693, 3.253, 21.689], [6.445, 9.914, 22.181], [4.556, 0.551, 18.656], [6.447, 6.103, 23.7], [1.08, 0.217, 18.587], [8.201, 3.247, 21.691], [8.198, 5.776, 21.889], [5.265, 5.42, 18.75], [1.063, 2.235, 19.198], [4.694, 2.002, 23.274], [4.698, 7.249, 23.279], [9.946, 6.101, 23.705], [9.947, 4.662, 22.177], [4.225, 8.905, 17.823], [1.197, 7.248, 23.284], [5.527, 0.536, 14.535], [6.448, 8.545, 23.653], [3.431, 6.193, 17.994], [4.696, 8.501, 21.697], [6.443, 0.856, 23.702], [8.14, 3.463, 19.56], [4.085, 3.896, 15.13], [8.074, 3.446, 16.229], [9.14, 0.465, 13.577], [3.782, 6.189, 15.327], [5.834, 2.335, 12.083], [2.711, 5.84, 19.115], [5.304, 1.696, 16.539], [7.398, 9.916, 13.993], [7.502, 9.712, 16.955], [1.031, 2.194, 17.117], [7.209, 0.556, 17.272], [10.374, 0.194, 13.971], [3.958, 9.814, 18.837], [10.124, 5.729, 17.339], [3.17, 4.914, 15.271], [6.732, 6.156, 14.076], [6.065, 5.796, 17.024], [9.211, 3.588, 15.517], [1.081, 8.034, 11.796], [1.506, 8.552, 17.41]]}, "structure_after_r2SCAN": {"cell_angstrom": [10.5, 10.5, 29.0], "elements": "O O O Si O O Si O O Si Si Si O O Si Si O Si O Si O Si Si Si O O Si O Si O O O Si Si O O Si O O Si O O Si O O O O O O O O O O Si O Si Si O O Si O O O O O O O O Si O O O O O O O Hf Hf Hf Hf Hf Hf O Hf O Hf O O O O Hf O Hf O O O Hf O O Hf O O O O O O Hf Hf O O O O Hf Hf O O O O O O O O O O Hf O O O O O Hf Hf Hf Hf O Hf O Hf O O O O O Hf O B O O O B Lu Lu B O O B B O B O O O O O", "tags": "10010000100000111011110111110010001010000100001011110011000110000111010121122221211111121222112222112211111121212121211121222121221122221212122111111111111111111111", "positions_angstrom": [[3.472, 4.985, 19.972], [1.394, 6.51, 7.55], [8.62, 4.161, 5.292], [0.645, 6.632, 11.078], [8.257, 10.079, 8.832], [5.277, 7.773, 5.764], [3.845, 8.242, 6.332], [9.301, 0.424, 6.731], [5.014, 8.361, 10.275], [4.896, 7.31, 9.043], [1.675, 0.043, 8.918], [8.517, 4.153, 8.42], [9.757, 8.275, 7.464], [2.667, 0.768, 7.881], [8.778, 0.064, 10.247], [7.097, 2.518, 11.141], [3.352, 1.77, 12.718], [6.628, 7.547, 6.618], [4.338, 5.917, 9.651], [0.962, 9.653, 11.639], [4.128, 2.081, 10.095], [7.312, 7.182, 12.993], [4.367, 3.67, 6.335], [4.682, 8.262, 11.9], [0.976, 10.413, 13.039], [10.017, 5.655, 11.744], [8.538, 5.156, 11.286], [8.271, 3.479, 17.638], [2.022, 5.938, 6.167], [6.277, 7.185, 8.185], [9.95, 9.808, 10.898], [3.202, 4.806, 6.201], [3.911, 0.792, 6.87], [8.727, 9.536, 7.382], [6.566, 2.707, 9.601], [3.847, 7.892, 7.936], [0.184, 5.722, 18.944], [3.892, 2.138, 5.912], [4.679, 3.568, 7.924], [0.535, 7.675, 8.27], [0.061, 2.708, 6.461], [8.138, 3.616, 11.703], [7.195, 4.681, 5.963], [7.486, 8.92, 6.55], [1.434, 8.998, 8.514], [0.747, 5.16, 5.45], [8.509, 8.161, 13.275], [3.81, 9.864, 6.089], [0.006, 7.069, 9.65], [7.891, 1.054, 11.06], [6.114, 8.321, 12.69], [6.904, 3.268, 15.702], [7.202, 4.192, 7.501], [10.064, 4.243, 6.112], [7.45, 6.266, 11.643], [3.575, 5.628, 11.079], [5.148, 2.332, 8.853], [7.341, 6.294, 5.901], [0.371, 0.977, 8.717], [4.219, 2.574, 11.68], [1.899, 10.42, 10.522], [2.702, 7.331, 5.578], [9.688, 4.899, 7.563], [8.979, 2.593, 8.537], [5.714, 4.137, 5.485], [1.974, 5.746, 10.862], [3.932, 4.174, 11.633], [8.41, 5.047, 9.694], [9.943, 1.676, 7.585], [4.057, 6.771, 12.111], [5.21, 1.019, 7.866], [3.807, 9.444, 12.47], [10.053, 0.846, 23.741], [6.58, 6.824, 19.507], [9.851, 9.7, 20.115], [1.304, 3.239, 21.725], [3.056, 4.656, 22.206], [1.303, 1.994, 23.313], [8.309, 7.238, 23.316], [3.721, 0.27, 14.064], [6.556, 4.657, 22.206], [1.722, 0.188, 16.646], [3.136, 9.478, 19.835], [8.095, 7.958, 19.739], [9.747, 4.826, 20.027], [1.093, 8.777, 19.45], [2.953, 2.063, 19.972], [8.315, 8.488, 21.734], [1.945, 4.737, 15.435], [1.305, 5.767, 21.926], [10.056, 9.902, 22.219], [1.307, 8.488, 21.733], [3.235, 7.825, 16.588], [9.99, 7.25, 19.389], [10.059, 8.535, 23.696], [3.055, 8.537, 23.689], [8.305, 1.991, 23.311], [3.053, 3.289, 23.681], [5.031, 3.307, 18.091], [5.851, 5.018, 15.354], [10.054, 3.287, 23.686], [4.804, 0.518, 21.922], [6.953, 9.666, 20.114], [8.359, 9.107, 18.021], [6.95, 1.823, 19.738], [3.374, 1.131, 15.934], [4.885, 2.309, 19.8], [0.496, 4.03, 16.564], [4.807, 5.771, 21.918], [1.114, 4.183, 18.604], [6.552, 3.288, 23.677], [0.34, 0.192, 15.288], [3.053, 9.905, 22.215], [8.251, 0.393, 19.247], [3.06, 6.094, 23.734], [7.337, 9.074, 15.861], [8.307, 0.515, 21.927], [9.634, 1.924, 19.596], [1.653, 6.506, 19.378], [2.903, 9.248, 15.236], [3.054, 0.848, 23.737], [6.458, 4.298, 20.099], [1.302, 0.516, 21.928], [4.802, 3.244, 21.723], [6.554, 9.906, 22.214], [4.685, 0.558, 18.683], [6.556, 6.094, 23.734], [1.173, 0.199, 18.623], [8.31, 3.239, 21.725], [8.307, 5.768, 21.922], [5.388, 5.428, 18.787], [1.172, 2.213, 19.256], [4.803, 1.994, 23.307], [4.808, 7.241, 23.312], [10.055, 6.092, 23.738], [10.056, 4.654, 22.211], [4.284, 8.964, 17.771], [1.306, 7.239, 23.317], [5.582, 0.497, 14.526], [6.558, 8.536, 23.686], [3.568, 6.257, 18.049], [4.806, 8.493, 21.73], [6.552, 0.848, 23.735], [8.258, 3.453, 19.6], [4.191, 3.87, 15.116], [8.187, 3.412, 16.27], [9.192, 0.486, 13.598], [3.893, 6.162, 15.366], [5.819, 2.389, 12.08], [2.842, 5.85, 19.151], [5.403, 1.656, 16.61], [7.455, 9.911, 14.021], [7.627, 9.694, 16.989], [1.143, 2.168, 17.156], [7.319, 0.535, 17.285], [10.428, 0.208, 13.996], [4.053, 9.833, 18.838], [10.267, 5.712, 17.365], [3.279, 4.887, 15.294], [6.799, 6.133, 14.079], [6.188, 5.763, 17.05], [9.319, 3.545, 15.54], [1.084, 8.04, 11.778], [1.592, 8.536, 17.427]]}, "run_times": ["melt and quench of 2 cells with the learned potential PET-MAD, 64 runs (164 atoms): 1,990 to 3,538 s each on 4 vCPUs (AMD EPYC, Intel Xeon).", "r²SCAN relaxation, 128 runs (164 atoms): 103 to 1,039 s each on 16 vCPUs (AMD EPYC, Intel Xeon).", "HSE06 single point, 4 runs (164 atoms): 439 to 869 s each on 16 vCPUs (AMD EPYC, Intel Xeon)."]}